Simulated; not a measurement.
{"formula": "Na2InCrF8", "space_group": "Cmmm", "property": "Bader charges", "method": {"name": "r²SCAN+U (U = 1 eV on Cr), with Bader's analysis of the density", "program": "our DFT code", "known_error": "In our tests on over 100 crystals, our DFT code's and VASP's mean charges of an element differed by 0.01 e in the median, and by about 0.3 e at most, in perchlorates, where our DFT code's match a calculation with all the electrons."}, "notes": ["A Bader charge is not an oxidation state: in a salt it's usually smaller, and in an alloy it also counts how the atoms share the space.", "Our own script averages the atoms' charges, and gives any maximum of the density on a bond between two like atoms of a non-metal or metalloid to those atoms.", "The remaining notes are on the crystal's structure and ground state.", "In our tests on five chlorides and bromides, the gap in r²SCAN with a U was up to 1.5 eV too narrow. We have tested no fluoride, whose gap may be several eV too narrow.", "r²SCAN+U can choose the wrong magnetic order, or give one to a crystal that really has none."], "caution": "The crystal's structure or ground state is in some doubt; see the notes after the results.", "structure": {"cell": {"a": 6.939, "b": 7.164, "c": 6.45}, "sites": [["Na", "4k", 0, 0, 0.2608], ["In", "2b", 0.5, 0, 0], ["Cr", "2c", 0.5, 0, 0.5], ["F", "4g", 0.2107, 0, 0], ["F", "4h", 0.2301, 0, 0.5], ["F", "8n", 0, 0.3228, 0.2691]], "relaxed_in": "r²SCAN+U (U = 1 eV on Cr)", "starting_structure": "a calculated one from the Alexandria database"}, "values": {"mean_charges_e": {"Na": 0.91, "In": 2.19, "Cr": 2.07, "F": -0.76}, "mean_basin_volumes_Å3": {"Na": 7.8, "In": 11.9, "Cr": 7.7, "F": 15.6}}, "ground_state": {"method": "r²SCAN+U", "program": "our DFT code", "energy_above_hull_meV_per_atom": 27, "magnetic_order": "ferromagnetic", "kind_of_order_is_decided_in_this_method": false}, "notes_on_the_results": {"notes": ["The remaining notes are on the crystal's structure and ground state.", "The magnetic order is undecided, since the lowest states are too close to rank with confidence.", "The gap depends on the order: in r²SCAN+U and on the same k-points, another state, with opposed spins and no net moment, has a gap that is 0.10 eV wider."]}, "run_times": {"this_property": ["Our DFT code, r²SCAN+U single point with Bader charges (12 atoms, 256 k-points, spin-polarised): 49 s on 4 vCPUs (Intel Xeon)."]}}